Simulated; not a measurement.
{"formula": "Ba2IrAuN", "space_group": "P4/mmm", "property": "orbital make-up of the electronic states", "method": {"name": "r²SCAN+rVV10, with Löwdin's projections of the states", "program": "our DFT code", "known_error": "In our tests on 61 crystals, our DFT code and VASP agreed within 0.05 eV on a centre and 1 point on a share nine times in ten, but another choice of orbitals often changes a share by 10 to 60% of itself, and typically moves a centre by 0.1 eV, or by 0.3 for an early metal's d and 0.7 for a metal's p."}, "notes": ["Our DFT code projects the states on free atoms' orbitals, made orthogonal by Löwdin's method, and our own script averages over energy, so counts and shares are approximate.", "A shell's centre is the mean energy of the middle 80% of its filled states, over all its element's atoms, and its marks are the means around their 10% and 90% points. Its count includes its share of the bonds, so a formally empty shell has one too.", "What a shell has below the lowest energy that is counted, as in the 2s bands of N, O and F, is left out, so its count can be short.", "Energies are from the Fermi level, and states are counted down to −12 eV, or −17 for Ba 5p. A shell may have gaps between its marks, so its centre is a mean and needn't be a level. Weight in a distant band can pull a mark far out, and the centre too.", "Densities of states are of both spins, and are converged to about 5%, except beside narrow peaks and in dips. Those at the Fermi level are averaged over about 0.1 eV, so beside a steep edge they take in its tail.", "The rest of the states lies in shells that aren't named, such as most elements' outer s, or in no orbital, as between the atoms. Most metals' empty p shells aren't projected on, so their neighbours' counts and shares take in part of that weight.", "The empty d shell of Ba is projected on for the shares, and not for the counts.", "The d shell of Ba is wide enough to take in part of the neighbours' states, so its weight at the Fermi level can be too high.", "These states are calculated without spin–orbit coupling, which would split Au 5d, Ba 5p and Ir 5d."], "values": {"filled_shells": {"Ba 5p": {"electrons_per_atom": 5.9, "centre_eV": -13.76, "lower_mark_eV": -14.3, "upper_mark_eV": -13.0}, "Ir 5d": {"electrons_per_atom": 7.8, "centre_eV": -2.81, "lower_mark_eV": -5.8, "upper_mark_eV": -1.5}, "Au 5d": {"electrons_per_atom": 9.8, "centre_eV": -4.54, "lower_mark_eV": -4.8, "upper_mark_eV": -4.2}, "N 2p": {"electrons_per_atom": 4.2, "centre_eV": -4.78, "lower_mark_eV": -7.4, "upper_mark_eV": -1.8}}, "states_at_the_fermi_level_per_eV_per_atom": 0.37, "mean_states_per_eV_per_atom_in_ranges_from_the_fermi_level": {"−1.5 to 0 eV": 0.25, "−0.3 to 0 eV": 0.35, "0 to 0.3 eV": 0.37, "0 to 1.5 eV": 0.53}, "shares_at_the_fermi_level_percent": {"Ba 5d": 51, "Ir 5d": 18, "N 2p": 9, "Au 5d": 2, "the rest": 20}, "states_at_the_fermi_level_per_eV_per_atom_of_its_element": {"Ba 5d": 0.46, "Ir 5d": 0.34, "Au 5d": 0.031, "N 2p": 0.16}}, "structure": {"cell": {"a": 5.722, "c": 3.76}, "sites": [["Ba", "2e", 0, 0.5, 0.5], ["Ir", "1a", 0, 0, 0], ["Au", "1c", 0.5, 0.5, 0], ["N", "1b", 0, 0, 0.5]], "relaxed_in": "r²SCAN+rVV10", "starting_structure": "a calculated one from the Open Quantum Materials Database"}, "ground_state": {"method": "r²SCAN+rVV10", "program": "our DFT code", "energy_above_hull_meV_per_atom": 0, "magnetic_order": "none"}, "notes_on_the_results": {"notes": ["Within 1.5 eV of the Fermi level the density of states, per eV and atom and averaged over about 0.1 eV, is highest (0.75) at +1.15 eV. Within 1.5 eV of the Fermi level it is lowest (0.16) at −1.25 eV."]}, "run_times": {"this_property": ["Our DFT code, r²SCAN+rVV10 single point with density of states, 2 runs (5 atoms, 360 k-points, 2,592-point k-mesh for the density of states): 32 to 43 s each on 4 vCPUs (AMD EPYC).", "Of these, the runs added for the analysis of the shells (methods run: r²SCAN+rVV10) used 2.9 vCPU-minutes.", "Of these, the runs added for the analysis of the Fermi level (methods run: r²SCAN+rVV10) used 2.1 vCPU-minutes.", "A calculation may also rest on runs that weren't added for it."]}}